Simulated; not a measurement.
{"formula": "WSeS", "space_group": "P-3m1", "property": "barrier to an ion's migration", "of": {"ion": "S", "charge": -2, "mechanism": "vacancy", "path": "the easiest"}, "method": {"name": "a search for hops in the learned potential PET-MAD, which gave no path to be calculated in r²SCAN+rVV10", "program": "UPET 0.3.1 and ASE 3.30", "known_error": "For doubly charged ions in crystals without moments we have compared only four barriers with measurements, which plain r²SCAN missed by 0.1 to 0.3 eV, three of them too low."}, "notes": ["Within one search, any second potential only recalculates the energies, with no atom moved, and its figures aren't given here.", "The values leave out spin–orbit coupling."], "caution": "Some of these results are doubtful; see the notes after them.", "structure": {"cell": {"a": 3.234, "c": 12.83}, "sites": [["W", "2d", "1/3", "2/3", 0.2402], ["Se", "2d", "1/3", "2/3", 0.6274], ["S", "2d", "1/3", "2/3", 0.879]], "relaxed_in": "r²SCAN+rVV10", "starting_structure": "a calculated one from the Materials Project"}, "values": {"barrier_eV": null}, "ground_state": {"method": "r²SCAN+rVV10", "program": "our DFT code", "energy_above_hull_meV_per_atom": 11, "magnetic_order": "none"}, "notes_on_the_results": {"notes": ["No barrier is given, since in the learned potential PET-MAD the atoms round the vacancy rearrange too far for it to be followed from site to site, which can be a sign that the crystal itself is unstable. That rests on structures that the potential relaxed and DFT didn't.", "The remaining notes are on the crystal's structure and ground state.", "Only estimates put some other structures of this formula higher, so one may still be lower. They rest on stored DFT results in VASP's r²SCAN+rVV10, shifted by a fit to the scale of our DFT code's r²SCAN+rVV10. Only the shift depends on structures that a learned potential relaxed.", "At its size, the gap in r²SCAN+rVV10 is typically 20 to 40% too narrow, by our tests, and can be under half the real one."]}, "run_times": {"this_property": ["The learned potential PET-MAD, relaxations and nudged elastic bands for a vacancy's hops, unfinished (53 atoms): 21 s on 16 vCPUs (Intel Xeon)."]}}